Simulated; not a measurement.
{"formula": "C10H14B2Cl4N2O4Pd", "space_group": "P-1", "property": "Bader charges", "method": {"name": "r²SCAN+rVV10, with Bader's analysis of the density", "program": "our DFT code", "known_error": "In our tests on over 100 crystals, our DFT code's and VASP's mean charges of an element differed by 0.01 e in the median, and by about 0.3 e at most, in perchlorates, where our DFT code's match a calculation with all the electrons."}, "notes": ["Sites are numbered by element in the order of the structure's list, and are given only where an element's atoms differ by 0.05 e or more.", "A Bader charge is not an oxidation state: in a salt it's usually smaller, and in an alloy it also counts how the atoms share the space.", "Our own script averages the atoms' charges, and gives any maximum of the density on a bond between two like atoms of a non-metal or metalloid to those atoms."], "caution": "The crystal's structure or ground state is in some doubt; see the notes after the results.", "values": {"mean_charges_e": {"N": -1.37, "H": 0.33, "Pd": 0.65, "B": 2.31, "C": 0.07, "O": -1.42, "Cl": -0.56}, "charges_of_unlike_sites_e": {"H1": 0.61, "H2": 0.61, "H3": 0.15, "H4": 0.14, "H5": 0.18, "H6": 0.51, "H7": 0.11, "C1": 0.45, "C2": -0.53, "C3": 0.03, "C4": 0.44, "C5": -0.02}, "mean_basin_volumes_Å3": {"N": 12.8, "H": 4.1, "Pd": 20.1, "B": 1.9, "C": 10.6, "O": 19.1, "Cl": 29.4}}, "structure": {"cell": {"a": 7.804, "b": 7.31, "c": 8.24, "alpha": 62, "beta": 84.47, "gamma": 78.56}, "sites": [["N", "2i", 0.5162, 0.8082, 0.3647], ["H", "2i", 0.0441, 0.6442, 0.5139], ["H", "2i", 0.1076, 0.343, -0.02], ["H", "2i", 0.2836, 0.7276, 0.3531], ["H", "2i", 0.2634, 0.2647, 0.2776], ["H", "2i", 0.2465, 0.1135, 0.6238], ["H", "2i", 0.5269, 0.8735, 0.2241], ["H", "2i", 0.5321, 0.4058, 0.1206], ["Pd", "1a", 0, 0, 0], ["B", "2i", 0.1877, 0.5385, 0.7353], ["C", "2i", 0.3736, 0.7254, 0.4461], ["C", "2i", 0.3503, 0.6455, 0.6344], ["C", "2i", 0.3675, 0.2672, 0.3539], ["C", "2i", 0.3544, 0.1861, 0.5422], ["C", "2i", 0.5166, 0.3482, 0.2671], ["O", "2i", 0.0497, 0.5428, 0.6428], ["O", "2i", 0.2008, 0.4229, 0.9205], ["Cl", "2i", 0.0161, 0.0434, 0.2586], ["Cl", "2i", 0.3006, 0.8903, 0.0042]], "relaxed_in": "r²SCAN+rVV10", "starting_structure": "a measured one from the Crystallography Open Database"}, "ground_state": {"method": "r²SCAN+rVV10", "program": "our DFT code", "energy_above_hull_meV_per_atom": 197, "magnetic_order": "none"}, "notes_on_the_results": {"notes": ["The remaining notes are on the crystal's structure and ground state.", "The crystal's relaxation moved far from the starting structure.", "Its cell's a ends 13% longer than in the measured structure from which it began, which is beyond the usual error.", "In our tests on crystals of molecules, so narrow a gap in r²SCAN+rVV10 was typically 25 to 40% narrower than HSE06's."]}, "run_times": {"this_property": ["Our DFT code, r²SCAN+rVV10 single point with Bader charges (37 atoms, 120 k-points): 35 s on 16 vCPUs (AMD EPYC)."]}}